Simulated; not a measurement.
{"formula": "Ba4SnSb4", "space_group": "P4_2/nmc", "property": "Mössbauer parameters", "of": {"nucleus": "119Sn"}, "method": {"name": "r²SCAN+rVV10", "program": "dft", "known_error": "In our tests its isomer shifts missed 27 measured ones by 0.12 mm/s on average, and its splittings were typically a quarter off, and too large for tin(II)."}, "notes": ["The parameters are for atoms at rest. Velocities are for the γ ray of 23.87 keV. The splitting has the sign of eQVzz, for the excited level's tabulated quadrupole moment Q of −132 mb (Stone, IAEA, INDC(NDS)-0833, 2021).", "The isomer shift is against CaSnO₃ or SnO₂, from the density at the nucleus by a straight line that is fitted to the measured shifts of 27 sites. How well it ranks similar crystals hasn't been tested.", "Spin–orbit coupling is left out, which can move the gradients at and beside Sn and Sb. In our tests it moved some heavy elements' by next to nothing, and Bi's in Bi₂Se₃ by over half.", "The remaining notes are on the crystal's structure and ground state.", "With spin–orbit coupling a gap in r²SCAN+rVV10 is usually too narrow, so it needn't be nearer the real one than the gap without."], "caution": "The crystal's structure or ground state is in some doubt; see the notes after the results.", "values": {"sites": {"Sn": {"isomer_shift_mm_per_s": 1.85, "quadrupole_splitting_mm_per_s": -0.01, "Vzz_1e21_V_per_m2": 0.099, "asymmetry": 0, "Vzz_axis": "along c"}}}, "structure": {"origin_choice": 2, "cell": {"a": 10.052, "c": 7.316}, "sites": [["Ba", "8g", 0.25, 0.0156, 0.5587], ["Sn", "2a", 0.75, 0.25, 0.75], ["Sb", "8g", 0.25, 0.5144, 0.0378]], "relaxed_in": "r²SCAN+rVV10", "starting_structure": "a calculated one from the Alexandria database"}, "ground_state": {"method": "r²SCAN+rVV10", "program": "dft", "energy_above_hull_meV_per_atom": 16, "magnetic_order": "none"}, "notes_on_the_results": {"notes": ["By Löwdin's projections, Sn's valence shell holds 1.27 s and 2.49 p electrons, of which the p orbital along the axis of Vzz holds 0.83 electrons, and the two across it 0.83 each on average. These counts move charge from anions to cations, so they compare only between sites with like neighbours, and to about 0.03 electron. In our tests an imbalance of under 0.2 electron followed the gradient poorly. In a few test crystals an s electron was worth about +3.6 mm/s of shift, and a p electron −0.4.", "The remaining notes are on the crystal's structure and ground state.", "In r²SCAN+rVV10, a gap as narrow as this crystal's is often half the real one, or less."]}, "run_times": {"this_property": ["r²SCAN+rVV10 single point with electric field gradients (18 atoms, 54 k-points): 42 s on 4 vCPUs (AMD EPYC).", "r²SCAN+rVV10 single point (18 atoms, 54 k-points): 59 s on 4 vCPUs (AMD EPYC).", "Together these used 6.7 vCPU-minutes."]}}